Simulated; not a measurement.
{"formula": "Sr3Fe2O7", "space_group": "I4/mmm", "property": "phonon spectrum", "method": {"name": "harmonic phonons by finite displacements in r²SCAN+U", "program": "The DFT code for the forces and phonopy 4.13 for the interpolation, with our own scripts for the force constants and sums", "known_error": "In our tests on crystals that r²SCAN makes magnetic metals, the highest optical frequency at Γ, without any longitudinal shift, was typically 4% from the measured one and at worst 19% (12 crystals), but it gave a stable ferromagnet (hcp Co) a large imaginary mode in two programs."}, "notes": ["The force constants are from frozen waves at 10 distinct wavevectors, on a superlattice that is at least 10 Å across.", "The k-mesh stands for a supercell 44 Å across, and not the 48 or more that we aim at in a metal, to keep within our limits on one calculation's memory and time.", "The electrons are smeared by 0.15 eV, which weakens any anomaly that comes from the Fermi surface.", "The sums over the modes are given whether or not the crystal survives to each temperature, and leave out anharmonicity, thermal expansion, the electrons' part and the spins' part.", "The k-points can move a metal's low modes far: in our tests a denser mesh raised one by half in one metal, and made a large imaginary one real in another.", "An instability that the Fermi surface causes between the calculated wavevectors could be missed, as could a weak one to a uniform strain.", "The Debye temperature is that of a Debye spectrum with the same mean frequency, and can lie far from the usual one, which rests on the sound waves.", "The dispersion's lines are in the reciprocal axes of the conventional cell, and run from Γ up to the wave that doubles the primitive cell.", "Wavevectors q are in the reciprocal axes of the conventional cell.", "The remaining notes are on the crystal's structure and ground state.", "r²SCAN+U can choose the wrong magnetic order, or give one to a crystal that really has none."], "caution": "Some of these results are doubtful; see the notes after them.", "values": {"has_imaginary_modes": false, "highest_frequency_cm-1": 570, "optical_frequencies_at_gamma_cm-1": [98, 98, 113, 113, 166, 170, 170, 174, 178, 178, 197, 237, 260, 260, 274, 274, 291, 291, 296, 301, 301, 303, 305, 305, 316, 374, 428, 490, 544, 544, 552, 552, 552], "frequencies_at_zone_boundary_cm-1": {"q = (0, 0, 1)": [51, 51, 72, 72, 97, 112, 120, 120, 170, 170, 178, 178, 187, 196, 240, 260, 260, 274, 274, 280, 292, 292, 301, 301, 303, 305, 305, 316, 429, 436, 464, 544, 544, 548, 552, 552], "q = (1/2, 0, 1/2)": [113, 115, 115, 124, 126, 131, 145, 147, 163, 171, 175, 198, 218, 218, 251, 258, 282, 282, 284, 300, 303, 313, 322, 328, 328, 352, 369, 377, 383, 425, 434, 461, 485, 493, 522, 532], "q = (1/2, 1/2, 0)": [118, 124, 131, 134, 137, 140, 148, 148, 153, 160, 160, 161, 182, 189, 197, 211, 234, 261, 279, 279, 291, 301, 325, 358, 361, 393, 393, 394, 398, 400, 412, 412, 426, 445, 463, 480]}, "dispersion_cm-1": {"(ζ, 0, 0)": {"ζ = 0": [0, 0, 0, 98, 98, 113, 113, 166, 170, 170, 174, 178, 178, 197, 237, 260, 260, 274, 274, 291, 291, 296, 301, 301, 303, 305, 305, 316, 374, 428, 490, 544, 544, 551, 551, 551], "ζ = 1/2": [113, 115, 115, 124, 126, 135, 138, 152, 162, 171, 175, 198, 218, 219, 250, 260, 281, 282, 284, 300, 303, 313, 322, 328, 328, 353, 368, 371, 392, 418, 440, 459, 487, 492, 522, 532], "ζ = 1": [51, 51, 72, 72, 97, 112, 120, 120, 170, 170, 178, 178, 187, 196, 240, 260, 260, 274, 274, 280, 292, 292, 301, 301, 303, 305, 305, 316, 429, 436, 464, 544, 544, 548, 552, 552]}, "(ζ, ζ, 0)": {"ζ = 0": [0, 0, 0, 98, 98, 113, 113, 166, 170, 170, 174, 178, 178, 197, 237, 260, 260, 274, 274, 291, 291, 296, 301, 301, 303, 305, 305, 316, 374, 428, 490, 544, 544, 551, 551, 551], "ζ = 1/4": [95, 105, 111, 124, 130, 132, 134, 146, 167, 191, 192, 196, 200, 206, 226, 243, 245, 255, 289, 304, 323, 333, 339, 343, 354, 371, 379, 400, 408, 441, 455, 463, 474, 492, 543, 557], "ζ = 1/2": [118, 124, 131, 134, 137, 140, 148, 148, 153, 160, 160, 161, 182, 189, 197, 211, 234, 261, 279, 279, 291, 301, 325, 358, 361, 393, 393, 394, 398, 400, 412, 412, 426, 445, 463, 480]}, "(0, 0, ζ)": {"ζ = 0": [0, 0, 0, 98, 98, 113, 113, 166, 170, 170, 174, 178, 178, 197, 237, 260, 260, 274, 274, 291, 291, 296, 301, 301, 303, 305, 305, 316, 374, 428, 490, 544, 544, 551, 551, 551], "ζ = 1/2": [31, 31, 54, 87, 87, 117, 117, 144, 170, 170, 178, 178, 184, 197, 237, 260, 260, 274, 274, 288, 292, 292, 301, 301, 303, 305, 305, 316, 397, 431, 482, 544, 544, 550, 552, 552], "ζ = 1": [51, 51, 72, 72, 97, 112, 120, 120, 170, 170, 178, 178, 187, 196, 240, 260, 260, 274, 274, 280, 292, 292, 301, 301, 303, 305, 305, 316, 429, 436, 464, 544, 544, 548, 552, 552]}}, "density_of_states": {"bin_width_cm-1": 40, "percent_of_modes": [0, 1, 9, 13, 11, 9, 8, 10, 8, 10, 7, 5, 4, 5, 1]}, "mean_frequency_cm-1": 284, "mean_frequency_by_element_cm-1": {"Sr": 142, "Fe": 290, "O": 343}, "debye_temperature_of_the_mean_frequency_K": 544, "widest_gap_cm-1": 0, "zero_point_energy_meV_per_atom": 52.7, "vibrational_free_energy_meV_per_atom": {"50 K": 53, "100 K": 51, "200 K": 41, "298 K": 22, "600 K": -75, "1000 K": -261}, "vibrational_entropy_J_per_K_mol_atoms": {"50 K": 1.1, "100 K": 5.1, "200 K": 14.6, "298 K": 22.3, "600 K": 38.2, "1000 K": 50.5}, "isochoric_heat_capacity_J_per_K_mol_atoms": {"50 K": 3.0, "100 K": 9.4, "200 K": 17.6, "298 K": 21.0, "600 K": 23.8, "1000 K": 24.5}, "isochoric_specific_heat_at_298_K_J_per_g_K": 0.518, "mean_on_site_force_constant_N_per_m": {"Sr": 115, "Fe": 310, "O": 123}, "rms_displacement_along_one_axis_at_298_K_Å": {"Sr": 0.074, "Fe": 0.056, "O": 0.085}, "rms_displacement_along_one_axis_at_0_K_Å": {"Sr": 0.038, "Fe": 0.035, "O": 0.06}, "rms_displacement_by_axis_at_298_K_Å": {"Sr": {"c": 0.068, "perpendicular to c": 0.076}, "Fe": {"c": 0.06, "perpendicular to c": 0.054}, "O": {"c": 0.085, "perpendicular to c": 0.085}}}, "structure": {"cell": {"a": 3.847, "c": 20.171}, "sites": [["Sr", "2a", 0, 0, 0], ["Sr", "4e", 0, 0, 0.1833], ["Fe", "4e", 0, 0, 0.4031], ["O", "2b", 0, 0, 0.5], ["O", "4e", 0, 0, 0.307], ["O", "8g", 0, 0.5, 0.0955]], "relaxed_in": "r²SCAN+U (U = 2.5 eV on Fe)", "starting_structure": "a calculated one from the Materials Project"}, "ground_state": {"method": "r²SCAN+U", "program": "dft", "energy_above_hull_meV_per_atom": 0, "magnetic_order": "ferromagnetic", "kind_of_order_is_decided_in_this_method": false}, "notes_on_the_results": {"notes": ["The zone's boundary is listed only where a wave doubles the cell. The softest mode there has 53% of its kinetic energy on Sr, 25% on Fe and 22% on O, and moves the atoms mostly perpendicular to c. Sr moves furthest.", "The spectrum has no gap wider than 6 cm⁻¹.", "It's calculated as a metal, without LO–TO splitting, so if the real crystal has a gap, the top of each band of modes may be too low.", "The forces are those of its calculated ferromagnetic order at 0 K.", "The remaining notes are on the crystal's structure and ground state.", "The magnetic order is undecided, since the lowest states are too close to rank with confidence.", "The Fe ions lie on a symmetry axis and, by a rough count from the net moment, may have their d level partly filled, and no run started from a Jahn–Teller distortion that alternates from ion to ion. So r²SCAN+U could have missed a gap that needs such a distortion, or an order of the orbitals or charges.", "The crystal comes out as a metal with its U, which suits insulators: a U favours moments, and an order of charges or orbitals that would open a gap can be missed."]}, "run_times": {"this_property": ["r²SCAN+U single point, 76 runs (spin-polarised): from 16 s (12 atoms, 512 k-points) to 6.1 min (48 atoms, 128 k-points) on 16 vCPUs, summing to 3.1 h.", "phonopy, phonon spectrum and thermal properties from given force constants (12 atoms): 3 s on 4 vCPUs (AMD EPYC).", "phonopy, phonon density of states from given force constants (12 atoms): 2 s on 4 vCPUs (AMD EPYC).", "phonopy, phonon dispersion from given force constants (12 atoms): 2 s on 4 vCPUs (AMD EPYC).", "Together these used 50 vCPU-hours."]}}